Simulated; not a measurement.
{"formula": "Ag6AlSb", "space_group": "P4/mmm", "property": "relaxed structure and formation energy", "method": {"name": "r²SCAN", "program": "dft", "known_error": "On alloys and other crystals with few anions or none in our tests, it missed measured formation enthalpies by 0.05 eV per atom and volumes by 1.5% on average. Its competing phases and elements may have used any of our builds. Put on one zero, their energies agreed within 0.13 meV per atom in nine of ten, but about one magnetic run in fifty ended in another state."}, "notes": ["A learned potential took the relaxation's first steps, and DFT finished it. No distortion of lower symmetry was looked for, except any that an order of spins or orbitals brings, so the crystal may be unstable against one.", "The values with spin–orbit coupling rest on a further run, with no atom moved. All the others leave it out.", "The hull is built from a list of measured and predicted phases of these elements, in the same method. Most of those were relaxed by a learned potential and then loosely by DFT, which in a few left the potential's cell as it was.", "In our tests the cohesive energies of 22 transition metals missed by 0.4 eV per atom on average, and a compound carries its elements' errors in proportion.", "The states at the Fermi level are averaged over about 0.1 eV.", "A label such as Ag1 counts that element's sites, in the structure's order.", "The formation energy is relative to fcc Ag, fcc Al and rhombohedral Sb.", "Our list of phases has no other structure of this formula, so none was compared."], "structure": {"cell": {"a": 4.131, "c": 8.447}, "sites": [["Ag", "1a", 0, 0, 0], ["Ag", "1b", 0, 0, 0.5], ["Ag", "4i", 0, 0.5, 0.2332], ["Al", "1c", 0.5, 0.5, 0], ["Sb", "1d", 0.5, 0.5, 0.5]], "relaxed_in": "r²SCAN", "before_relaxation": {"source": "a calculated one from the Alexandria database", "space_group": "P4/mmm", "cell": {"a": 4.211, "c": 8.368}, "sites": [["Ag", "1a", 0, 0, 0], ["Ag", "1b", 0, 0, 0.5], ["Ag", "4i", 0, 0.5, 0.2345], ["Al", "1c", 0.5, 0.5, 0], ["Sb", "1d", 0.5, 0.5, 0.5]]}}, "values": {"formation_energy_eV_per_atom": 0.017, "energy_above_hull_meV_per_atom": 84, "cohesive_energy_eV_per_atom": 2.9, "band_gap_eV": 0.0, "states_at_fermi_level_per_eV_per_atom": 0.26, "unenhanced_sommerfeld_coefficient_mJ_per_K2_per_mol_of_atoms": 0.62, "density_g_per_cm3": 9.17, "volume_Å3_per_atom": 18.02, "magnetic_order": "none", "formation_energy_with_spin_orbit_eV_per_atom": 0.017, "band_gap_with_spin_orbit_eV": 0.0, "states_at_fermi_level_with_spin_orbit_per_eV_per_atom": 0.27, "dimensions_of_bonding": 3, "is_polar": false, "nearest_neighbours_Å": {"Ag–Ag": 2.85, "Ag–Al": 2.85, "Ag–Sb": 2.92}, "neighbours": {"Ag1": "8 Ag at 2.85 Å and 4 Al at 2.92 Å [cuboctahedron]", "Ag2": "4 Sb at 2.92 Å and 8 Ag at 3.06 Å [cuboctahedron]", "Ag3": "8 Ag (2 at 2.85, 4 at 2.92 and 2 at 3.06 Å), 2 Al at 2.85 Å and 2 Sb at 3.06 Å [cuboctahedron]", "Al": "12 Ag (8 at 2.85 and 4 at 2.92 Å) [cuboctahedron]", "Sb": "12 Ag (4 at 2.92 and 8 at 3.06 Å) [cuboctahedron]"}, "lowest_mixture_of_other_formulas": [{"formula": "Ag", "share_of_atoms": 0.75}, {"formula": "AlSb", "space_group": "F-43m", "share_of_atoms": 0.25, "formation_energy_eV_per_atom": -0.27, "structure_is_from": "the Materials Project"}], "energy_above_that_mixture_meV_per_atom": 84}, "notes_on_the_results": {"notes": ["No lower state came from starting with parallel spins."]}, "run_times": {"relaxation_and_ground_state": ["The learned potential PET-MAD, first guess at the structure, which DFT may not use (8 atoms): 8 s on 4 vCPUs (AMD EPYC).", "r²SCAN single point, 5 runs (8 atoms): from 8 s (216 k-points, light settings) to 14 s (576 k-points) on 4 vCPUs (AMD EPYC), summing to 58 s.", "r²SCAN relaxation (8 atoms, 294 k-points, 6 steps): 21 s on 4 vCPUs (AMD EPYC).", "r²SCAN relaxation (8 atoms, 576 k-points, 4 steps): 11 s on 16 vCPUs (AMD EPYC).", "r²SCAN single point with band energies (8 atoms, 294 k-points, bands at 160 k-points): 18 s on 4 vCPUs (AMD EPYC).", "r²SCAN single point with density of states (8 atoms, 128 k-points, 1,024-point k-mesh for the density of states): 18 s on 4 vCPUs (AMD EPYC).", "r²SCAN+SOC single point with density of states (8 atoms, 128 k-points, 1,024-point k-mesh for the density of states): 19 s on 16 vCPUs (AMD EPYC).", "Together these used 16 vCPU-minutes."]}}